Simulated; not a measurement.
{"formula": "Y3MgZn4", "space_group": "R-3m", "property": "optical response and colour of a metal", "method": {"name": "r²SCAN", "program": "dft", "known_error": "In our tests on 21 metals, its reflectance near 633 nm missed the measured one by 4 percentage points in the median, but by 19 to 28 in copper, TiN and AuAl₂, and in an earlier test by 38 in VN."}, "notes": ["The spectrum is that of independent particles, without local fields or spin–orbit coupling. The free electrons' damping isn't calculated, but taken as 0.1 eV. The transitions between bands are smeared by 0.1 eV, and their lifetimes, which would smooth peaks and dips, are left out.", "A reflectance is a flat surface's at normal incidence, and the colour is that of its mirror reflection in daylight. They and ε are means over polarisations. The film is free-standing and has that mean ε, and the sunlight is AM1.5G. The sphere is far smaller than the wavelength, and a value for a range is a mean over photon energy. The dip is the lowest clear local minimum from 390 to 750 nm, and its place is only rough.", "The lowest plasmon is taken as the first energy at which ε₁ rises through zero with an ε₂ under 2, or under 5 if that zero is sharp. The strongest peak of energy loss can lie far higher. Over 8 eV ε₁ often grazes zero, so the plasmon can be many eV wide, and another zero could have counted. Its energy hasn't been tested against measurement."], "values": {"unscreened_plasma_energy_of_free_electrons_eV": 3.58, "least_unscreened_plasma_energy_over_polarisations_eV": 3.22, "polarisation_of_plasmon_and_onset": "along c", "lowest_plasmon_eV": 12.87, "interband_onset_eV": null, "reflectance_percent": {"450 nm": 53, "550 nm": 52, "633 nm": 54, "650 nm": 53}, "permittivity_at_633_nm": {"ε1": 0.87, "ε2": 20}, "dip_in_reflectance": {"wavelength_nm": 740, "reflectance_percent": 48}, "interband_ε2": {"0.5 eV": 88, "0.75 eV": 31, "1 eV": 21, "1.25 eV": 17, "1.5 eV": 16, "2 eV": 19, "3 eV": 13, "5 eV": 4.8}, "colour_CIELAB": {"L*": 77, "a*": 2, "b*": -1, "C*": 2}, "sunlight_absorbed_by_an_opaque_piece_percent": 43, "daylight_through_a_10_nm_film_percent": 25, "width_of_hyperbolic_range_eV": 0.0, "absorption_of_a_small_sphere_in_water_um2_per_um3": {"400 to 700 nm": 16, "700 to 1350 nm": 7.3}, "mean_interband_ε2_from_800_to_2500_nm": 29}, "structure": {"cell": {"a": 4.915, "c": 24.504}, "sites": [["Y", "3a", 0, 0, 0], ["Y", "6c", 0, 0, 0.2445], ["Mg", "3b", 0, 0, 0.5], ["Zn", "6c", 0, 0, 0.1248], ["Zn", "6c", 0, 0, 0.3741]], "relaxed_in": "r²SCAN", "starting_structure": "a calculated one from the Alexandria database"}, "ground_state": {"method": "r²SCAN", "program": "dft", "energy_above_hull_meV_per_atom": 35, "magnetic_order": "none"}, "notes_on_the_results": {"notes": ["The free electrons' plasma energy is 3.58 eV (3.2 across c and 4.2 along c). The plasmon is given for light polarised along c, where the crystal conducts best. With the transitions between bands, the lowest plasmon lies at 12.87 eV, where that polarisation's ε₁ rises through zero and ε₂, with the free electrons' part, is 0.33.", "Up to 8 eV, the mean ε₂ of the transitions between bands has a local peak of 20 at 1.9 eV. For light polarised along c, the ε₂ of the transitions between bands is already over 1 at 0.3 eV, the lowest energy that is looked at, so no onset is given. A clear window, in which it stays under 1 just above the plasmon, is looked for only where the plasmon lies under 5 eV.", "At 633 nm, by axis, ε is 3.1 + 22i across c and −3.6 + 17i along c. Depending on the polarisation, it reflects 53% across c and 56% along c, a contrast of 3 points.", "The absorption of a small sphere of it in water has no strong, clear peak between 0.5 and 5 eV, but rises to 109 μm² per μm³ by 5 eV. The sphere's plasmon needs ε₁ near −3.5 and a small ε₂.", "From 1.35 eV to 2.50 eV, ε₁ is negative for one polarisation and positive for another. But to count as hyperbolic it has to be larger in size than ε₂ in both, and no such range is 0.05 eV wide. Within that stretch it comes nearest at 1.58 eV, where ε is 4.5 + 15i across c and −5.3 + 18i along c."]}, "run_times": {"this_property": ["r²SCAN single point with independent-particle optics (8 atoms, 392 k-points, 110 bands, k·p interpolation between the k-points): 80 s on 4 vCPUs (AMD EPYC)."]}}